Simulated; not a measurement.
{"material": "amorphous Sc₀.₇Y₀.₃O₁.₅ on GaN", "family": "amorphous insulators on GaN and silicon carbide", "design": {"channel": "GaN", "host": "Sc", "guest": "Y", "share": 0.3, "nitrogen": 0}, "what": "one periodic stack of partly crystallised Sc₀.₇Y₀.₃O₁.₅ and GaN(0001), with two interfaces", "formula": "Ga120Sc31Y13H18N120O75", "method": "Quenched from the melt with the learned potential PET-MAD, and partly relaxed in r²SCAN with the channel's inner planes held. The barriers use this stack's line-up, HSE06 edges for the channel, and dielectric-dependent PBE0 edges for the vibrating glass. The channel is two mirrored halves, whose backs are capped with hydrogen and face each other across a gap.", "check_against_measurements": {"summary": "Barriers for holes were compared with 18 photoemission values from three groups, mostly of simple oxides on GaN. A change of insulator within one group's values was 0.63 eV off, against 1.03 eV for predicting no change, but among the metal oxides alone it was hardly better than predicting no change. Barriers for electrons failed the same check (1.6 eV off, no better than no change), and oxynitrides, the interface's own dipole and the other properties are unchecked.", "properties": {"barrier for holes": {"bar": "missed, with an error in a change of 0.63 eV, where 0.5 was allowed and predicting no change gives 1.03", "least_change_taken_as_resolved": "0.65 eV"}}, "failed": {"barrier for electrons": "an error in a change of 1.63 eV, against a bar of 0.50 and 1.60 for predicting no change"}}, "known_limit": "Against 12 measured cases on GaN and SiC, ten of this method's conduction edges were within about 0.8 eV, as often high as low. MgO's was about 3 eV too low, and that of an oxide of Al and Ti 1.5 eV too high. So a change in the barrier for electrons between insulators was no better than predicting none.", "caveats": ["By our own rule, a cell is partly crystallised if its cations' strongest Bragg peak is over half a perfect crystal's. Glassy ones have 0.15 to 0.4 of it, and some lie between.", "The hybrid's gaps of these glasses can miss those of real films by about 2 eV either way. Silica's is 9.9 eV against a measured 8.9 (Afanas'ev and Stesmans, 2000), and MgO's barriers on GaN are 2.3 eV for holes and 0.1 for electrons, against a measured 1.2 and 2.8 (Supardan and colleagues, 2019)."], "quench_ps": 13.8, "partly_crystallised": true, "strongest_bragg_peak_of_the_cations": 0.62, "barriers_ev": {"electrons": 1.651, "holes": 1.019}, "r2scan_gap_at_one_k_point_ev": 2.146, "largest_force_left_ev_angstrom": 0.084, "structure_from_learned_potential": {"lattice_angstrom": [[9.567, 5.524, 0.0], [-9.567, 5.524, 0.0], [0.0, 0.0, 47.051]], "sites_fractional": [["Ga", 0.9957, 0.4987, 0.5953], ["Ga", 0.1635, 0.8302, 0.598], ["Ga", 0.998, 0.9976, 0.5972], ["Ga", 0.1666, 0.3296, 0.5945], ["Ga", 0.3282, 0.662, 0.5958], ["Ga", 0.3372, 0.1686, 0.5978], ["Ga", 0.5, 0.5001, 0.596], ["Ga", 0.6658, 0.8287, 0.5941], ["Ga", 0.4978, 0.9962, 0.5887], ["Ga", 0.6647, 0.3318, 0.5988], ["Ga", 0.831, 0.6654, 0.5961], ["Ga", 0.8305, 0.1608, 0.5981], ["N", 0.1636, 0.6654, 0.5826], ["N", 0.3306, 0.9976, 0.5835], ["N", 0.167, 0.1616, 0.5829], ["N", 0.3314, 0.4985, 0.5818], ["N", 0.4964, 0.8289, 0.5817], ["N", 0.5025, 0.3337, 0.5827], ["N", 0.666, 0.6633, 0.5816], ["N", 0.8321, 0.999, 0.5825], ["N", 0.6662, 0.165, 0.5836], ["N", 0.8291, 0.4968, 0.5828], ["N", 0.9996, 0.8316, 0.5829], ["N", 0.9959, 0.3292, 0.5833], ["Ga", 0.1662, 0.6668, 0.5412], ["Ga", 0.3306, 0.9998, 0.5408], ["Ga", 0.1666, 0.1655, 0.5414], ["Ga", 0.3335, 0.4998, 0.5408], ["Ga", 0.4995, 0.831, 0.5399], ["Ga", 0.5008, 0.3336, 0.5416], ["Ga", 0.6668, 0.6655, 0.5406], ["Ga", 0.8341, 0.0006, 0.5412], ["Ga", 0.6691, 0.1691, 0.5409], ["Ga", 0.8325, 0.4998, 0.5414], ["Ga", 0.9999, 0.8332, 0.5415], ["Ga", 0.9995, 0.3328, 0.5414], ["N", 0.0, 0.5, 0.5275], ["N", 0.1667, 0.8333, 0.5275], ["N", 0.0, 0.0, 0.5275], ["N", 0.1667, 0.3333, 0.5275], ["N", 0.3333, 0.6667, 0.5275], ["N", 0.3333, 0.1667, 0.5275], ["N", 0.5, 0.5, 0.5275], ["N", 0.6667, 0.8333, 0.5275], ["N", 0.5, 0.0, 0.5275], ["N", 0.6667, 0.3333, 0.5275], ["N", 0.8333, 0.6667, 0.5275], ["N", 0.8333, 0.1667, 0.5275], ["Ga", 0.0, 0.5, 0.4859], ["Ga", 0.1667, 0.8333, 0.4859], ["Ga", 0.0, 0.0, 0.4859], ["Ga", 0.1667, 0.3333, 0.4859], ["Ga", 0.3333, 0.6667, 0.4859], ["Ga", 0.3333, 0.1667, 0.4859], ["Ga", 0.5, 0.5, 0.4859], ["Ga", 0.6667, 0.8333, 0.4859], ["Ga", 0.5, 0.0, 0.4859], ["Ga", 0.6667, 0.3333, 0.4859], ["Ga", 0.8333, 0.6667, 0.4859], ["Ga", 0.8333, 0.1667, 0.4859], ["N", 0.1667, 0.6667, 0.4723], ["N", 0.3333, 1.0, 0.4723], ["N", 0.1667, 0.1667, 0.4723], ["N", 0.3333, 0.5, 0.4723], ["N", 0.5, 0.8333, 0.4723], ["N", 0.5, 0.3333, 0.4723], ["N", 0.6667, 0.6667, 0.4723], ["N", 0.8333, 1.0, 0.4723], ["N", 0.6667, 0.1667, 0.4723], ["N", 0.8333, 0.5, 0.4723], ["N", 0.0, 0.8333, 0.4723], ["N", 1.0, 0.3333, 0.4723], ["Ga", 0.1667, 0.6667, 0.4307], ["Ga", 0.3333, 1.0, 0.4307], ["Ga", 0.1667, 0.1667, 0.4307], ["Ga", 0.3333, 0.5, 0.4307], ["Ga", 0.5, 0.8333, 0.4307], ["Ga", 0.5, 0.3333, 0.4307], ["Ga", 0.6667, 0.6667, 0.4307], ["Ga", 0.8333, 1.0, 0.4307], ["Ga", 0.6667, 0.1667, 0.4307], ["Ga", 0.8333, 0.5, 0.4307], ["Ga", 0.0, 0.8333, 0.4307], ["Ga", 1.0, 0.3333, 0.4307], ["N", 0.0, 0.5, 0.4171], ["N", 0.1667, 0.8333, 0.4171], ["N", 0.0, 0.0, 0.4171], ["N", 0.1667, 0.3333, 0.4171], ["N", 0.3333, 0.6667, 0.4171], ["N", 0.3333, 0.1667, 0.4171], ["N", 0.5, 0.5, 0.4171], ["N", 0.6667, 0.8333, 0.4171], ["N", 0.5, 0.0, 0.4171], ["N", 0.6667, 0.3333, 0.4171], ["N", 0.8333, 0.6667, 0.4171], ["N", 0.8333, 0.1667, 0.4171], ["Ga", 0.0, 0.5, 0.3755], ["Ga", 0.1667, 0.8333, 0.3755], ["Ga", 0.0, 0.0, 0.3755], ["Ga", 0.1667, 0.3333, 0.3755], ["Ga", 0.3333, 0.6667, 0.3755], ["Ga", 0.3333, 0.1667, 0.3755], ["Ga", 0.5, 0.5, 0.3755], ["Ga", 0.6667, 0.8333, 0.3755], ["Ga", 0.5, 0.0, 0.3755], ["Ga", 0.6667, 0.3333, 0.3755], ["Ga", 0.8333, 0.6667, 0.3755], ["Ga", 0.8333, 0.1667, 0.3755], ["N", 0.1667, 0.6667, 0.3619], ["N", 0.3333, 1.0, 0.3619], ["N", 0.1667, 0.1667, 0.3619], ["N", 0.3333, 0.5, 0.3619], ["N", 0.5, 0.8333, 0.3619], ["N", 0.5, 0.3333, 0.3619], ["N", 0.6667, 0.6667, 0.3619], ["N", 0.8333, 1.0, 0.3619], ["N", 0.6667, 0.1667, 0.3619], ["N", 0.8333, 0.5, 0.3619], ["N", 0.0, 0.8333, 0.3619], ["N", 1.0, 0.3333, 0.3619], ["H", 0.3333, 1.0, 0.3402], ["H", 0.1667, 0.1667, 0.3402], ["H", 0.3333, 0.5, 0.3402], ["H", 0.5, 0.8333, 0.3402], ["H", 0.6667, 0.6667, 0.3402], ["H", 0.6667, 0.1667, 0.3402], ["H", 0.8333, 0.5, 0.3402], ["H", 0.0, 0.8333, 0.3402], ["H", 1.0, 0.3333, 0.3402], ["Ga", 0.0063, 0.5022, 0.0003], ["Ga", 0.1727, 0.842, 0.9996], ["Ga", 0.9987, 0.9989, 0.9956], ["Ga", 0.1686, 0.3374, 0.0075], ["Ga", 0.3387, 0.6791, 0.999], ["Ga", 0.3409, 0.1779, 0.9996], ["Ga", 0.5005, 0.5067, 0.9995], ["Ga", 0.6745, 0.8364, 0.997], ["Ga", 0.508, 0.0107, 0.0001], ["Ga", 0.6704, 0.3442, 0.0005], ["Ga", 0.8439, 0.6694, 0.9984], ["Ga", 0.8385, 0.17, 0.9996], ["N", 0.1724, 0.6747, 0.0136], ["N", 0.3396, 0.0093, 0.0133], ["N", 0.1667, 0.1672, 0.012], ["N", 0.3342, 0.5084, 0.0138], ["N", 0.5093, 0.8415, 0.0127], ["N", 0.5028, 0.3425, 0.0144], ["N", 0.6729, 0.6698, 0.0118], ["N", 0.8367, 0.002, 0.0126], ["N", 0.674, 0.1765, 0.0134], ["N", 0.8405, 0.5049, 0.0139], ["N", 0.0051, 0.8404, 0.0129], ["N", 0.0016, 0.3344, 0.0151], ["Ga", 0.1676, 0.6679, 0.0549], ["Ga", 0.334, 0.0006, 0.0549], ["Ga", 0.1659, 0.1637, 0.0551], ["Ga", 0.3354, 0.503, 0.0559], ["Ga", 0.5021, 0.8347, 0.0545], ["Ga", 0.5004, 0.3344, 0.0553], ["Ga", 0.6683, 0.6679, 0.0541], ["Ga", 0.8338, 0.9997, 0.0542], ["Ga", 0.6675, 0.1679, 0.0549], ["Ga", 0.834, 0.501, 0.055], ["Ga", 0.0004, 0.8342, 0.0544], ["Ga", 0.9981, 0.3332, 0.0564], ["N", 0.0, 0.5, 0.0688], ["N", 0.1667, 0.8333, 0.0688], ["N", 0.0, 0.0, 0.0688], ["N", 0.1667, 0.3333, 0.0688], ["N", 0.3333, 0.6667, 0.0688], ["N", 0.3333, 0.1667, 0.0688], ["N", 0.5, 0.5, 0.0688], ["N", 0.6667, 0.8333, 0.0688], ["N", 0.5, 0.0, 0.0688], ["N", 0.6667, 0.3333, 0.0688], ["N", 0.8333, 0.6667, 0.0688], ["N", 0.8333, 0.1667, 0.0688], ["Ga", 0.0, 0.5, 0.1104], ["Ga", 0.1667, 0.8333, 0.1104], ["Ga", 0.0, 0.0, 0.1104], ["Ga", 0.1667, 0.3333, 0.1104], ["Ga", 0.3333, 0.6667, 0.1104], ["Ga", 0.3333, 0.1667, 0.1104], ["Ga", 0.5, 0.5, 0.1104], ["Ga", 0.6667, 0.8333, 0.1104], ["Ga", 0.5, 0.0, 0.1104], ["Ga", 0.6667, 0.3333, 0.1104], ["Ga", 0.8333, 0.6667, 0.1104], ["Ga", 0.8333, 0.1667, 0.1104], ["N", 0.1667, 0.6667, 0.124], ["N", 0.3333, 1.0, 0.124], ["N", 0.1667, 0.1667, 0.124], ["N", 0.3333, 0.5, 0.124], ["N", 0.5, 0.8333, 0.124], ["N", 0.5, 0.3333, 0.124], ["N", 0.6667, 0.6667, 0.124], ["N", 0.8333, 1.0, 0.124], ["N", 0.6667, 0.1667, 0.124], ["N", 0.8333, 0.5, 0.124], ["N", 0.0, 0.8333, 0.124], ["N", 1.0, 0.3333, 0.124], ["Ga", 0.1667, 0.6667, 0.1656], ["Ga", 0.3333, 1.0, 0.1656], ["Ga", 0.1667, 0.1667, 0.1656], ["Ga", 0.3333, 0.5, 0.1656], ["Ga", 0.5, 0.8333, 0.1656], ["Ga", 0.5, 0.3333, 0.1656], ["Ga", 0.6667, 0.6667, 0.1656], ["Ga", 0.8333, 1.0, 0.1656], ["Ga", 0.6667, 0.1667, 0.1656], ["Ga", 0.8333, 0.5, 0.1656], ["Ga", 0.0, 0.8333, 0.1656], ["Ga", 1.0, 0.3333, 0.1656], ["N", 0.0, 0.5, 0.1792], ["N", 0.1667, 0.8333, 0.1792], ["N", 0.0, 0.0, 0.1792], ["N", 0.1667, 0.3333, 0.1792], ["N", 0.3333, 0.6667, 0.1792], ["N", 0.3333, 0.1667, 0.1792], ["N", 0.5, 0.5, 0.1792], ["N", 0.6667, 0.8333, 0.1792], ["N", 0.5, 0.0, 0.1792], ["N", 0.6667, 0.3333, 0.1792], ["N", 0.8333, 0.6667, 0.1792], ["N", 0.8333, 0.1667, 0.1792], ["Ga", 0.0, 0.5, 0.2208], ["Ga", 0.1667, 0.8333, 0.2208], ["Ga", 0.0, 0.0, 0.2208], ["Ga", 0.1667, 0.3333, 0.2208], ["Ga", 0.3333, 0.6667, 0.2208], ["Ga", 0.3333, 0.1667, 0.2208], ["Ga", 0.5, 0.5, 0.2208], ["Ga", 0.6667, 0.8333, 0.2208], ["Ga", 0.5, 0.0, 0.2208], ["Ga", 0.6667, 0.3333, 0.2208], ["Ga", 0.8333, 0.6667, 0.2208], ["Ga", 0.8333, 0.1667, 0.2208], ["N", 0.1667, 0.6667, 0.2344], ["N", 0.3333, 1.0, 0.2344], ["N", 0.1667, 0.1667, 0.2344], ["N", 0.3333, 0.5, 0.2344], ["N", 0.5, 0.8333, 0.2344], ["N", 0.5, 0.3333, 0.2344], ["N", 0.6667, 0.6667, 0.2344], ["N", 0.8333, 1.0, 0.2344], ["N", 0.6667, 0.1667, 0.2344], ["N", 0.8333, 0.5, 0.2344], ["N", 0.0, 0.8333, 0.2344], ["N", 1.0, 0.3333, 0.2344], ["H", 0.3333, 1.0, 0.2561], ["H", 0.1667, 0.1667, 0.2561], ["H", 0.3333, 0.5, 0.2561], ["H", 0.5, 0.8333, 0.2561], ["H", 0.6667, 0.6667, 0.2561], ["H", 0.6667, 0.1667, 0.2561], ["H", 0.8333, 0.5, 0.2561], ["H", 0.0, 0.8333, 0.2561], ["H", 1.0, 0.3333, 0.2561], ["O", 0.1124, 0.344, 0.8481], ["Sc", 0.9849, 0.8239, 0.658], ["O", 0.9302, 0.7529, 0.7416], ["Sc", 0.5497, 0.5763, 0.8819], ["O", 0.1093, 0.5464, 0.7437], ["O", 0.6444, 0.8123, 0.6321], ["O", 0.6747, 0.5259, 0.8533], ["O", 0.0462, 0.2493, 0.9039], ["O", 0.2812, 0.8615, 0.8043], ["O", 0.3815, 0.9095, 0.912], ["O", 0.0925, 0.436, 0.6851], ["O", 0.1907, 0.8554, 0.9603], ["O", 0.7078, 0.0407, 0.9139], ["O", 0.0318, 0.4925, 0.9629], ["Sc", 0.0305, 0.4146, 0.885], ["O", 0.9798, 0.813, 0.8259], ["O", 0.422, 0.1982, 0.7971], ["Sc", 0.2513, 0.5225, 0.7152], ["O", 0.4816, 0.5073, 0.6344], ["Sc", 0.7598, 0.5546, 0.7653], ["O", 0.462, 0.498, 0.9613], ["O", 0.6283, 0.6022, 0.7384], ["O", 0.1445, 0.5461, 0.8015], ["O", 0.2273, 0.901, 0.8589], ["O", 0.191, 0.5797, 0.9057], ["Sc", 0.2816, 0.5143, 0.827], ["Sc", 0.072, 0.9211, 0.8809], ["O", 0.9211, 0.1992, 0.7826], ["O", 0.3985, 0.6764, 0.7439], ["Y", 0.0244, 0.1549, 0.8198], ["O", 0.9908, 0.66, 0.6804], ["O", 0.3366, 0.3973, 0.7983], ["Sc", 0.4674, 0.5704, 0.7696], ["Y", 0.7861, 0.9574, 0.6619], ["O", 0.881, 0.9251, 0.8992], ["O", 0.7099, 0.9352, 0.7394], ["Y", 0.2355, 0.2624, 0.8803], ["O", 0.8107, 0.9901, 0.8276], ["O", 0.2962, 0.685, 0.8466], ["Sc", 0.8013, 0.502, 0.6606], ["O", 0.5797, 0.0035, 0.7875], ["O", 0.9913, 0.4934, 0.6351], ["O", 0.6824, 0.8314, 0.9568], ["O", 0.6232, 0.545, 0.7955], ["Y", 0.4874, 0.8762, 0.7191], ["O", 0.68, 0.3268, 0.6377], ["Y", 0.7188, 0.2366, 0.9356], ["Sc", 0.4801, 0.4187, 0.7141], ["Sc", 0.4169, 0.0677, 0.8811], ["O", 0.3674, 0.1917, 0.6358], ["O", 0.541, 0.0946, 0.7125], ["Sc", 0.7565, 0.9999, 0.7804], ["O", 0.358, 0.1978, 0.9606], ["O", 0.2767, 0.7157, 0.6943], ["O", 0.5174, 0.9596, 0.8598], ["O", 0.9762, 0.985, 0.9565], ["O", 0.391, 0.4212, 0.9091], ["O", 0.9607, 0.5162, 0.8577], ["Sc", 0.1609, 0.6582, 0.6592], ["O", 0.818, 0.8386, 0.7801], ["Sc", 0.008, 0.334, 0.6515], ["O", 0.9486, 0.6259, 0.7866], ["Sc", 0.8166, 0.7708, 0.9331], ["Sc", 0.2634, 0.044, 0.8246], ["O", 0.6213, 0.7469, 0.8568], ["Y", 0.0942, 0.714, 0.723], ["Y", 0.9596, 0.4163, 0.7764], ["O", 0.1241, 0.0819, 0.8502], ["O", 0.747, 0.3683, 0.7625], ["O", 0.1605, 0.3169, 0.6339], ["O", 0.3971, 0.4511, 0.8525], ["O", 0.9708, 0.9718, 0.6356], ["Sc", 0.3309, 0.339, 0.6553], ["Sc", 0.2752, 0.7056, 0.7726], ["O", 0.853, 0.1782, 0.9608], ["Y", 0.0949, 0.6892, 0.8307], ["Sc", 0.5114, 0.3717, 0.9379], ["Sc", 0.4963, 0.3806, 0.8266], ["O", 0.2342, 0.062, 0.9035], ["O", 0.1549, 0.8215, 0.6372], ["Sc", 0.4538, 0.8692, 0.8209], ["O", 0.3219, 0.6681, 0.6348], ["O", 0.6488, 0.4218, 0.6891], ["Sc", 0.9151, 0.0889, 0.9306], ["O", 0.3903, 0.5099, 0.6864], ["O", 0.1369, 0.0643, 0.7891], ["Y", 0.7521, 0.7321, 0.8249], ["O", 0.4076, 0.1991, 0.852], ["O", 0.5882, 0.8306, 0.6846], ["O", 0.4837, 0.7137, 0.9071], ["O", 0.4557, 0.278, 0.7438], ["Sc", 0.3493, 0.5535, 0.9339], ["O", 0.2813, 0.8507, 0.7453], ["O", 0.8677, 0.4108, 0.9077], ["Sc", 0.3025, 0.2466, 0.77], ["Sc", 0.821, 0.5364, 0.8839], ["Y", 0.7185, 0.9545, 0.872], ["Sc", 0.5413, 0.8805, 0.9388], ["Sc", 0.48, 0.6717, 0.6575], ["O", 0.8307, 0.6616, 0.6357], ["Sc", 0.0026, 0.8469, 0.7823], ["O", 0.8767, 0.8619, 0.6896], ["O", 0.9705, 0.7255, 0.8996], ["O", 0.3192, 0.4112, 0.7417], ["Y", 0.0588, 0.6558, 0.9374], ["Y", 0.5501, 0.1658, 0.7602], ["O", 0.8831, 0.6798, 0.9598], ["Sc", 0.7801, 0.805, 0.729], ["O", 0.5222, 0.2096, 0.9128], ["O", 0.3603, 0.2506, 0.6888], ["O", 0.3692, 0.7046, 0.96], ["O", 0.5191, 0.0299, 0.9605], ["Sc", 0.3364, 0.0288, 0.9405], ["O", 0.6624, 0.3638, 0.9618], ["O", 0.6833, 0.5762, 0.9118], ["Sc", 0.348, 0.7573, 0.8854], ["O", 0.8345, 0.1547, 0.6381], ["O", 0.4334, 0.6925, 0.7991], ["Y", 0.5164, 0.2051, 0.6749]]}, "structure_after_r2scan": {"lattice_angstrom": [[9.567, 5.524, 0.0], [-9.567, 5.524, 0.0], [0.0, 0.0, 47.051]], "sites_fractional": [["Ga", 0.9952, 0.4976, 0.5967], ["Ga", 0.1607, 0.8307, 0.5982], ["Ga", 0.9954, 0.9963, 0.5981], ["Ga", 0.1667, 0.3293, 0.595], ["Ga", 0.3261, 0.6613, 0.596], ["Ga", 0.3358, 0.1678, 0.5989], ["Ga", 0.4983, 0.4988, 0.5965], ["Ga", 0.6644, 0.827, 0.5942], ["Ga", 0.4968, 0.9955, 0.589], ["Ga", 0.6629, 0.3298, 0.5992], ["Ga", 0.8286, 0.663, 0.5963], ["Ga", 0.8297, 0.1602, 0.5981], ["N", 0.1611, 0.665, 0.583], ["N", 0.3293, 0.9972, 0.5838], ["N", 0.1656, 0.1605, 0.5835], ["N", 0.3305, 0.4983, 0.582], ["N", 0.4948, 0.8278, 0.5818], ["N", 0.5007, 0.3321, 0.5832], ["N", 0.6644, 0.6614, 0.5816], ["N", 0.8305, 0.9979, 0.5826], ["N", 0.6653, 0.1643, 0.5836], ["N", 0.8288, 0.4949, 0.5833], ["N", 0.9967, 0.8308, 0.5831], ["N", 0.996, 0.3296, 0.5837], ["Ga", 0.1655, 0.6666, 0.5416], ["Ga", 0.3303, 0.9999, 0.5411], ["Ga", 0.1664, 0.1652, 0.5418], ["Ga", 0.3334, 0.4997, 0.541], ["Ga", 0.4993, 0.8309, 0.5401], ["Ga", 0.5005, 0.3335, 0.5419], ["Ga", 0.6665, 0.6651, 0.5408], ["Ga", 0.834, 0.0005, 0.5414], ["Ga", 0.6689, 0.169, 0.541], ["Ga", 0.8326, 0.4995, 0.5418], ["Ga", 0.9993, 0.8331, 0.5418], ["Ga", 0.9996, 0.3332, 0.5417], ["N", 0.0, 0.5, 0.5275], ["N", 0.1667, 0.8333, 0.5275], ["N", 0.0, 0.0, 0.5275], ["N", 0.1667, 0.3333, 0.5275], ["N", 0.3333, 0.6667, 0.5275], ["N", 0.3333, 0.1667, 0.5275], ["N", 0.5, 0.5, 0.5275], ["N", 0.6667, 0.8333, 0.5275], ["N", 0.5, 0.0, 0.5275], ["N", 0.6667, 0.3333, 0.5275], ["N", 0.8333, 0.6667, 0.5275], ["N", 0.8333, 0.1667, 0.5275], ["Ga", 0.0, 0.5, 0.4859], ["Ga", 0.1667, 0.8333, 0.4859], ["Ga", 0.0, 0.0, 0.4859], ["Ga", 0.1667, 0.3333, 0.4859], ["Ga", 0.3333, 0.6667, 0.4859], ["Ga", 0.3333, 0.1667, 0.4859], ["Ga", 0.5, 0.5, 0.4859], ["Ga", 0.6667, 0.8333, 0.4859], ["Ga", 0.5, 0.0, 0.4859], ["Ga", 0.6667, 0.3333, 0.4859], ["Ga", 0.8333, 0.6667, 0.4859], ["Ga", 0.8333, 0.1667, 0.4859], ["N", 0.1667, 0.6667, 0.4723], ["N", 0.3333, 1.0, 0.4723], ["N", 0.1667, 0.1667, 0.4723], ["N", 0.3333, 0.5, 0.4723], ["N", 0.5, 0.8333, 0.4723], ["N", 0.5, 0.3333, 0.4723], ["N", 0.6667, 0.6667, 0.4723], ["N", 0.8333, 1.0, 0.4723], ["N", 0.6667, 0.1667, 0.4723], ["N", 0.8333, 0.5, 0.4723], ["N", 0.0, 0.8333, 0.4723], ["N", 1.0, 0.3333, 0.4723], ["Ga", 0.1667, 0.6667, 0.4307], ["Ga", 0.3333, 1.0, 0.4307], ["Ga", 0.1667, 0.1667, 0.4307], ["Ga", 0.3333, 0.5, 0.4307], ["Ga", 0.5, 0.8333, 0.4307], ["Ga", 0.5, 0.3333, 0.4307], ["Ga", 0.6667, 0.6667, 0.4307], ["Ga", 0.8333, 1.0, 0.4307], ["Ga", 0.6667, 0.1667, 0.4307], ["Ga", 0.8333, 0.5, 0.4307], ["Ga", 0.0, 0.8333, 0.4307], ["Ga", 1.0, 0.3333, 0.4307], ["N", 0.0, 0.5, 0.4171], ["N", 0.1667, 0.8333, 0.4171], ["N", 0.0, 0.0, 0.4171], ["N", 0.1667, 0.3333, 0.4171], ["N", 0.3333, 0.6667, 0.4171], ["N", 0.3333, 0.1667, 0.4171], ["N", 0.5, 0.5, 0.4171], ["N", 0.6667, 0.8333, 0.4171], ["N", 0.5, 0.0, 0.4171], ["N", 0.6667, 0.3333, 0.4171], ["N", 0.8333, 0.6667, 0.4171], ["N", 0.8333, 0.1667, 0.4171], ["Ga", 0.0, 0.5, 0.3755], ["Ga", 0.1667, 0.8333, 0.3755], ["Ga", 0.0, 0.0, 0.3755], ["Ga", 0.1667, 0.3333, 0.3755], ["Ga", 0.3333, 0.6667, 0.3755], ["Ga", 0.3333, 0.1667, 0.3755], ["Ga", 0.5, 0.5, 0.3755], ["Ga", 0.6667, 0.8333, 0.3755], ["Ga", 0.5, 0.0, 0.3755], ["Ga", 0.6667, 0.3333, 0.3755], ["Ga", 0.8333, 0.6667, 0.3755], ["Ga", 0.8333, 0.1667, 0.3755], ["N", 0.1667, 0.6667, 0.3619], ["N", 0.3333, 1.0, 0.3619], ["N", 0.1667, 0.1667, 0.3619], ["N", 0.3333, 0.5, 0.3619], ["N", 0.5, 0.8333, 0.3619], ["N", 0.5, 0.3333, 0.3619], ["N", 0.6667, 0.6667, 0.3619], ["N", 0.8333, 1.0, 0.3619], ["N", 0.6667, 0.1667, 0.3619], ["N", 0.8333, 0.5, 0.3619], ["N", 0.0, 0.8333, 0.3619], ["N", 1.0, 0.3333, 0.3619], ["H", 0.3333, 1.0, 0.3402], ["H", 0.1667, 0.1667, 0.3402], ["H", 0.3333, 0.5, 0.3402], ["H", 0.5, 0.8333, 0.3402], ["H", 0.6667, 0.6667, 0.3402], ["H", 0.6667, 0.1667, 0.3402], ["H", 0.8333, 0.5, 0.3402], ["H", 0.0, 0.8333, 0.3402], ["H", 1.0, 0.3333, 0.3402], ["Ga", 0.0058, 0.5004, 0.0003], ["Ga", 0.1707, 0.839, 0.0003], ["Ga", 0.9982, 0.9978, 0.9964], ["Ga", 0.1677, 0.3357, 0.0072], ["Ga", 0.3366, 0.6752, 0.9991], ["Ga", 0.3393, 0.1746, 1.0], ["Ga", 0.4987, 0.5033, 0.9995], ["Ga", 0.6738, 0.8338, 0.9972], ["Ga", 0.5057, 0.0068, 0.0001], ["Ga", 0.6688, 0.341, 0.0001], ["Ga", 0.843, 0.6676, 0.9985], ["Ga", 0.8365, 0.1671, 0.9996], ["N", 0.1715, 0.6725, 0.0139], ["N", 0.3384, 0.0065, 0.0136], ["N", 0.1665, 0.1662, 0.0125], ["N", 0.3336, 0.5062, 0.014], ["N", 0.508, 0.8385, 0.0126], ["N", 0.502, 0.3401, 0.0144], ["N", 0.6716, 0.667, 0.0118], ["N", 0.8352, 0.9997, 0.0129], ["N", 0.6718, 0.1735, 0.0133], ["N", 0.8393, 0.5021, 0.0137], ["N", 0.0036, 0.8381, 0.0133], ["N", 0.0001, 0.332, 0.015], ["Ga", 0.1676, 0.6678, 0.055], ["Ga", 0.3341, 0.0005, 0.0549], ["Ga", 0.1659, 0.1638, 0.0551], ["Ga", 0.3352, 0.5028, 0.0558], ["Ga", 0.502, 0.8345, 0.0543], ["Ga", 0.5006, 0.3343, 0.0552], ["Ga", 0.6682, 0.6674, 0.054], ["Ga", 0.8334, 0.9993, 0.0542], ["Ga", 0.6673, 0.1677, 0.0547], ["Ga", 0.834, 0.5007, 0.0548], ["Ga", 0.0002, 0.834, 0.0545], ["Ga", 0.998, 0.333, 0.0562], ["N", 0.0, 0.5, 0.0688], ["N", 0.1667, 0.8333, 0.0688], ["N", 0.0, 0.0, 0.0688], ["N", 0.1667, 0.3333, 0.0688], ["N", 0.3333, 0.6667, 0.0688], ["N", 0.3333, 0.1667, 0.0688], ["N", 0.5, 0.5, 0.0688], ["N", 0.6667, 0.8333, 0.0688], ["N", 0.5, 0.0, 0.0688], ["N", 0.6667, 0.3333, 0.0688], ["N", 0.8333, 0.6667, 0.0688], ["N", 0.8333, 0.1667, 0.0688], ["Ga", 0.0, 0.5, 0.1104], ["Ga", 0.1667, 0.8333, 0.1104], ["Ga", 0.0, 0.0, 0.1104], ["Ga", 0.1667, 0.3333, 0.1104], ["Ga", 0.3333, 0.6667, 0.1104], ["Ga", 0.3333, 0.1667, 0.1104], ["Ga", 0.5, 0.5, 0.1104], ["Ga", 0.6667, 0.8333, 0.1104], ["Ga", 0.5, 0.0, 0.1104], ["Ga", 0.6667, 0.3333, 0.1104], ["Ga", 0.8333, 0.6667, 0.1104], ["Ga", 0.8333, 0.1667, 0.1104], ["N", 0.1667, 0.6667, 0.124], ["N", 0.3333, 1.0, 0.124], ["N", 0.1667, 0.1667, 0.124], ["N", 0.3333, 0.5, 0.124], ["N", 0.5, 0.8333, 0.124], ["N", 0.5, 0.3333, 0.124], ["N", 0.6667, 0.6667, 0.124], ["N", 0.8333, 1.0, 0.124], ["N", 0.6667, 0.1667, 0.124], ["N", 0.8333, 0.5, 0.124], ["N", 0.0, 0.8333, 0.124], ["N", 1.0, 0.3333, 0.124], ["Ga", 0.1667, 0.6667, 0.1656], ["Ga", 0.3333, 1.0, 0.1656], ["Ga", 0.1667, 0.1667, 0.1656], ["Ga", 0.3333, 0.5, 0.1656], ["Ga", 0.5, 0.8333, 0.1656], ["Ga", 0.5, 0.3333, 0.1656], ["Ga", 0.6667, 0.6667, 0.1656], ["Ga", 0.8333, 1.0, 0.1656], ["Ga", 0.6667, 0.1667, 0.1656], ["Ga", 0.8333, 0.5, 0.1656], ["Ga", 0.0, 0.8333, 0.1656], ["Ga", 1.0, 0.3333, 0.1656], ["N", 0.0, 0.5, 0.1792], ["N", 0.1667, 0.8333, 0.1792], ["N", 0.0, 0.0, 0.1792], ["N", 0.1667, 0.3333, 0.1792], ["N", 0.3333, 0.6667, 0.1792], ["N", 0.3333, 0.1667, 0.1792], ["N", 0.5, 0.5, 0.1792], ["N", 0.6667, 0.8333, 0.1792], ["N", 0.5, 0.0, 0.1792], ["N", 0.6667, 0.3333, 0.1792], ["N", 0.8333, 0.6667, 0.1792], ["N", 0.8333, 0.1667, 0.1792], ["Ga", 0.0, 0.5, 0.2208], ["Ga", 0.1667, 0.8333, 0.2208], ["Ga", 0.0, 0.0, 0.2208], ["Ga", 0.1667, 0.3333, 0.2208], ["Ga", 0.3333, 0.6667, 0.2208], ["Ga", 0.3333, 0.1667, 0.2208], ["Ga", 0.5, 0.5, 0.2208], ["Ga", 0.6667, 0.8333, 0.2208], ["Ga", 0.5, 0.0, 0.2208], ["Ga", 0.6667, 0.3333, 0.2208], ["Ga", 0.8333, 0.6667, 0.2208], ["Ga", 0.8333, 0.1667, 0.2208], ["N", 0.1667, 0.6667, 0.2344], ["N", 0.3333, 1.0, 0.2344], ["N", 0.1667, 0.1667, 0.2344], ["N", 0.3333, 0.5, 0.2344], ["N", 0.5, 0.8333, 0.2344], ["N", 0.5, 0.3333, 0.2344], ["N", 0.6667, 0.6667, 0.2344], ["N", 0.8333, 1.0, 0.2344], ["N", 0.6667, 0.1667, 0.2344], ["N", 0.8333, 0.5, 0.2344], ["N", 0.0, 0.8333, 0.2344], ["N", 1.0, 0.3333, 0.2344], ["H", 0.3333, 1.0, 0.2561], ["H", 0.1667, 0.1667, 0.2561], ["H", 0.3333, 0.5, 0.2561], ["H", 0.5, 0.8333, 0.2561], ["H", 0.6667, 0.6667, 0.2561], ["H", 0.6667, 0.1667, 0.2561], ["H", 0.8333, 0.5, 0.2561], ["H", 0.0, 0.8333, 0.2561], ["H", 1.0, 0.3333, 0.2561], ["O", 0.0998, 0.3291, 0.8486], ["Sc", 0.9676, 0.8178, 0.6588], ["O", 0.9867, 0.8468, 0.7361], ["Sc", 0.5381, 0.5592, 0.8817], ["O", 0.1107, 0.5374, 0.744], ["O", 0.6411, 0.8056, 0.6319], ["O", 0.6581, 0.5019, 0.8541], ["O", 0.0362, 0.2355, 0.9046], ["O", 0.2767, 0.8531, 0.8063], ["O", 0.3638, 0.8908, 0.9124], ["O", 0.0753, 0.3827, 0.6897], ["O", 0.1875, 0.8492, 0.9613], ["O", 0.6969, 0.0249, 0.914], ["O", 0.0404, 0.494, 0.9633], ["Sc", 0.0212, 0.4009, 0.8858], ["O", 0.9608, 0.7716, 0.8203], ["O", 0.4037, 0.1786, 0.7969], ["Sc", 0.2399, 0.5095, 0.7149], ["O", 0.4772, 0.5021, 0.6347], ["Sc", 0.7006, 0.4859, 0.7636], ["O", 0.4537, 0.4865, 0.9615], ["O", 0.63, 0.6009, 0.7387], ["O", 0.1222, 0.5381, 0.802], ["O", 0.2092, 0.8839, 0.8603], ["O", 0.1843, 0.5667, 0.9064], ["Sc", 0.2654, 0.4973, 0.8266], ["Sc", 0.0596, 0.9104, 0.8829], ["O", 0.917, 0.1877, 0.7822], ["O", 0.3955, 0.6686, 0.7441], ["Y", 0.0127, 0.1408, 0.8194], ["O", 0.983, 0.6569, 0.6814], ["O", 0.3187, 0.3794, 0.7983], ["Sc", 0.4588, 0.5597, 0.7692], ["Y", 0.7717, 0.9557, 0.6622], ["O", 0.8713, 0.9116, 0.9004], ["O", 0.7022, 0.9298, 0.7374], ["Y", 0.2213, 0.2471, 0.8803], ["O", 0.7986, 0.9755, 0.8272], ["O", 0.2896, 0.6692, 0.8472], ["Sc", 0.7996, 0.4968, 0.6609], ["O", 0.5663, 0.981, 0.7875], ["O", 0.9929, 0.4927, 0.6371], ["O", 0.6803, 0.8249, 0.957], ["O", 0.607, 0.5266, 0.7963], ["Y", 0.4722, 0.8655, 0.7189], ["O", 0.6757, 0.322, 0.6381], ["Y", 0.7051, 0.2189, 0.9351], ["Sc", 0.4844, 0.4242, 0.7137], ["Sc", 0.4015, 0.0497, 0.881], ["O", 0.3632, 0.1882, 0.6371], ["O", 0.5201, 0.0852, 0.7147], ["Sc", 0.7488, 0.9916, 0.7786], ["O", 0.3531, 0.1886, 0.9612], ["O", 0.258, 0.6969, 0.6948], ["O", 0.5045, 0.9398, 0.8607], ["O", 0.9785, 0.9873, 0.9578], ["O", 0.3781, 0.406, 0.9092], ["O", 0.9564, 0.5099, 0.8596], ["Sc", 0.1571, 0.6698, 0.6587], ["O", 0.8051, 0.832, 0.7787], ["Sc", 0.0077, 0.3276, 0.6525], ["O", 0.9151, 0.609, 0.765], ["Sc", 0.8066, 0.7505, 0.9321], ["Sc", 0.247, 0.0261, 0.8241], ["O", 0.6195, 0.7327, 0.8574], ["Y", 0.0711, 0.7044, 0.7258], ["Y", 0.9498, 0.4006, 0.7737], ["O", 0.1022, 0.058, 0.8509], ["O", 0.7258, 0.3194, 0.77], ["O", 0.1636, 0.3198, 0.6342], ["O", 0.3834, 0.4372, 0.8525], ["O", 0.9636, 0.9699, 0.6364], ["Sc", 0.3291, 0.3365, 0.6564], ["Sc", 0.2661, 0.6923, 0.772], ["O", 0.8444, 0.1703, 0.961], ["Y", 0.0959, 0.6823, 0.8333], ["Sc", 0.503, 0.3608, 0.9377], ["Sc", 0.4817, 0.3638, 0.8274], ["O", 0.2239, 0.0503, 0.9042], ["O", 0.1473, 0.8247, 0.6375], ["Sc", 0.4471, 0.8524, 0.8211], ["O", 0.3147, 0.6664, 0.6349], ["O", 0.6533, 0.4163, 0.6909], ["Sc", 0.9044, 0.0744, 0.9314], ["O", 0.3927, 0.5111, 0.6866], ["O", 0.1266, 0.0558, 0.7903], ["Y", 0.7409, 0.7172, 0.8228], ["O", 0.3887, 0.1809, 0.852], ["O", 0.5636, 0.8441, 0.6807], ["O", 0.4764, 0.6992, 0.9077], ["O", 0.4931, 0.3167, 0.7493], ["Sc", 0.3375, 0.5392, 0.9339], ["O", 0.2723, 0.8388, 0.7465], ["O", 0.8538, 0.391, 0.9074], ["Sc", 0.2962, 0.2399, 0.7697], ["Sc", 0.8101, 0.5199, 0.8845], ["Y", 0.7125, 0.9407, 0.872], ["Sc", 0.5342, 0.8663, 0.939], ["Sc", 0.4734, 0.6702, 0.657], ["O", 0.8257, 0.6536, 0.6356], ["Sc", 0.9912, 0.8441, 0.778], ["O", 0.8403, 0.8371, 0.6873], ["O", 0.9547, 0.7123, 0.9015], ["O", 0.3149, 0.4011, 0.7415], ["Y", 0.0633, 0.6546, 0.9373], ["Y", 0.5258, 0.137, 0.7621], ["O", 0.8807, 0.6728, 0.9602], ["Sc", 0.7847, 0.8064, 0.7298], ["O", 0.5075, 0.1912, 0.913], ["O", 0.3658, 0.2518, 0.691], ["O", 0.3643, 0.6937, 0.9602], ["O", 0.5126, 0.0181, 0.9605], ["Sc", 0.3305, 0.0209, 0.9405], ["O", 0.6554, 0.3523, 0.9615], ["O", 0.6702, 0.558, 0.9125], ["Sc", 0.344, 0.744, 0.8859], ["O", 0.8339, 0.1549, 0.6378], ["O", 0.4183, 0.6714, 0.7996], ["Y", 0.5142, 0.2002, 0.676]]}, "definitions": "The barrier for holes is the channel's valence edge less the insulator's, and that for electrons is the insulator's conduction edge less the channel's. By our own rule, the glass's valence edge passes over one filled level for every 20 anions, which in oxides usually puts it 0.2 to 0.7 eV under the highest, and with nitrogen can put it further. Its conduction edge passes over up to as many empty levels that are spread over fewer than ten atoms.", "run_times": ["r²SCAN and HSE06 on the channel's crystal (4 atoms): 11 s on 16 vCPUs (Intel Xeon).", "melt, quench and vibrations of the glass with PET-MAD, 6 runs (100 atoms): 2,417 to 2,823 s each on 4 vCPUs (AMD EPYC).", "r²SCAN relaxation of the glass in the DFT code, 6 runs (100 atoms): 148 to 355 s each on 16 vCPUs (AMD EPYC, Intel Xeon).", "levels of the glass in the DFT code, once with HSE06 and twice with dielectric-dependent PBE0, 6 runs (100 atoms): 226 to 537 s each on 16 vCPUs (AMD EPYC, Intel Xeon).", "melt and quench of the insulator on the channel with PET-MAD, 10 runs (287 atoms): 957 to 1,281 s each on 16 vCPUs (AMD EPYC, Intel Xeon).", "r²SCAN relaxation of the stack in the DFT code, 10 runs (377 atoms): 318 to 1,004 s each on 16 vCPUs (AMD EPYC, Intel Xeon)."]}